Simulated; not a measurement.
{"formula": "Mg2Ir5GaB2", "space_group": "P4/mbm", "property": "Seebeck coefficient against doping and temperature", "of": {"carriers": "electrons"}, "method": {"name": "Boltzmann equation at a constant relaxation time, on HSE06's bands with spin–orbit coupling, as our own script fitted them to its levels and r²SCAN's", "program": "The DFT code and BoltzTraP2 26.3.1", "known_error": "In our tests on five undoped semimetals at 300 K, it had the wrong sign in two, and missed the measured coefficients by 8 to 79 μV/K, while it gave another, Fe₂VAl, a false gap of about 1 eV. In later tests with the DFT code on ScAs and WSi₂, whose bands overlap by over 1 eV, it had the right signs, and missed their small coefficients by up to 7 μV/K. Our only test on a doped crystal whose bands overlap by over 0.1 eV in r²SCAN was Cu₃SbSe₄, which is really a semiconductor, and there it missed measured coefficients by up to 370 μV/K."}, "notes": ["Each mass is that of one parabolic band with as many electrons and the same conductivity or Seebeck coefficient. Those are of the electrons alone, and count the undoped crystal's own among them. The Seebeck mass is null where no such band was found.", "The values without an axis are for grains of all orientations side by side.", "While one sign of carrier conducts, the coefficient depends on how the relaxation time changes with energy, and not on its length. The second set of values has scattering in proportion to the density of states, which in doped crystals missed measurements by more, nearly always falling short, and sometimes had the wrong sign. Among undoped semimetals it had the measured sign in CoSi, NbP, NbAs, TaAs and ScAs, but on r²SCAN's bands not in Fe₂VAl.", "Doping only moves the Fermi level in the static crystal's bands, which is crude at 10²¹ per cm³. Phonon drag and polarons are left out, and whether the crystal can be so doped or so heated isn't calculated."], "caution": "Some of these results are doubtful; see the notes after them.", "structure": {"cell": {"a": 9.399, "c": 2.926}, "sites": [["Mg", "4g", 0.1762, 0.6762, 0], ["Ir", "2c", 0, 0.5, 0.5], ["Ir", "8j", 0.0717, 0.2147, 0.5], ["Ga", "2a", 0, 0, 0], ["B", "4g", 0.3742, 0.8742, 0]], "relaxed_in": "r²SCAN", "starting_structure": "a calculated one from the Materials Project"}, "values": {"seebeck_coefficient_microvolt_per_K": null}, "ground_state": {"method": "r²SCAN", "program": "dft", "energy_above_hull_meV_per_atom": 0, "magnetic_order": "none"}, "notes_on_the_results": {"notes": ["The fit to HSE06's levels misses by more than our check allows. The interpolation puts a band edge 43 meV beyond every calculated level, which is more than our check allows. So the figures are only a guide, and aren't counted as this crystal's values.", "The bands are r²SCAN's, corrected by a fit to HSE06's own levels at 63 k-points. Near the edges the fit misses a point that is left out of it by about 47 meV, on average.", "The bands have an overlap of 2.51 eV, against an overlap of 1.77 eV in r²SCAN with spin–orbit coupling. A narrow gap or an overlap can change much with the method, and these results with it.", "Within 0.3 eV of their bottom, the conduction bands have minima at a point near k = (0.42, 0.42, 0.13) (8 valleys), at a point near k = (0.5, 0.5, 0.12) (2 valleys, 0.04 eV higher) and at a point near k = (0.04, 0.02, 0.07) (2 valleys, 0.12 eV higher). Here k is in the reciprocal axes of the conventional cell. Near the conduction band's bottom the fit misses one of HSE06's own levels by 84 meV, so a valley there may be only the fit's, and the electrons' masses and coefficients may be well off. Valleys with a barrier of under 15 meV between them count as one.", "BoltzTraP2 interpolated the bands from 650 k-points that symmetry leaves distinct, and misses further points in and around the overlap by about 9 meV.", "If the real crystal has a gap, even HSE06 may leave it too narrow or closed, since the structure was relaxed without one, which can move the bonds that set it.", "The undoped crystal's own electrons and holes change the coefficient by 10 μV/K or more up to 10²¹ per cm³ at 300 K, up to 10²¹ at 600 K and up to 10²¹ at 900 K, and the second set's often at heavier doping and lower temperature too. Those values hang on the overlap, and on giving electrons and holes the same relaxation time.", "The undoped values hang on the overlap, and the coefficient above all on the assumption that electrons and holes have the same relaxation time.", "The highest power factor is sought among the dopings of 10¹⁷ to 10²¹ per cm³ that give the coefficient the carriers' own sign, and leave the Fermi level within 0.5 eV of the overlap. At 600 and 900 K it is still rising at one of those limits. At 300, 600 and 900 K its coefficient is under 100 μV/K in size, so the carriers' own conduction of heat would leave a poor thermoelectric."]}, "run_times": {"this_property": ["r²SCAN+SOC single point with band energies, 18 runs (20 atoms, 224 k-points): from 29 s (bands at 9 k-points) to 64 s (bands at 51 k-points) on 16 vCPUs (AMD EPYC), summing to 15 min.", "Gaussian-process model of a hybrid's correction to the bands, 5 runs: 2 s each on 4 vCPUs (AMD EPYC), summing to 10 s.", "HSE06+SOC single point with band energies, 9 runs (20 atoms, 20 k-points, bands at 6 k-points, light settings): 73 to 87 s each on 32 vCPUs, summing to 12 min.", "BoltzTraP2, band interpolation and Boltzmann transport (20 atoms, 31 bands, 650 irreducible k-points): 22 s on 4 vCPUs (AMD EPYC).", "BoltzTraP2, band interpolation and search for valleys (20 atoms, 31 bands, 650 irreducible k-points): 11 s on 4 vCPUs (AMD EPYC).", "Together these used 10 vCPU-hours."]}}